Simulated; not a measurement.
{"material": "amorphous Zr₅₃Cu₂₀Ni₁₆Ta₁₁", "nominal_atomic_percent": {"Cu": 20.0, "Ni": 16.0, "Ta": 11.0, "Zr": 53.0}, "how_its_cells_were_made": "The learned potential PET-MAD-S 1.6 cooled 6 melts of about 100 atoms (starting temperature 1900 to 2200 K) at 15 to 17 K/ps, with its pressure corrected to DFT's, to 45% of their starting temperature, and then to 300 K in a few ps. VASP, in r²SCAN at one k-point, without spin, then relaxed each glass's atoms and volume at 0 K. So fast a quench leaves more disorder than a real glass has, and the composition may really crystallise or unmix.", "cell": "Number 1 of 6. One cell's values scatter about the glass's.", "atoms_in_the_cell": {"Cu": 19, "Ni": 16, "Ta": 11, "Zr": 52}, "structure": {"method": "A learned potential's quench, relaxed in r²SCAN by VASP.", "cubic_cell_side_angstrom": 12.139, "positions_angstrom": {"Cu": [[8.92, 12.07, 1.32], [7.31, 2.46, 10.13], [2.19, 3.23, 5.96], [11.3, 6.96, 4.65], [6.69, 0.38, 5.05], [11.32, 11.14, 1.02], [5.99, 1.9, 12.11], [4.6, 9.73, 8.21], [1.45, 6.82, 8.66], [6.94, 4.48, 6.76], [7.81, 0.33, 11.25], [3.54, 4.55, 4.22], [4.38, 6.94, 4.74], [5.52, 10.59, 3.97], [6.4, 3.64, 2.32], [12.05, 11.73, 10.79], [2.01, 10.31, 7.24], [5.16, 8.98, 5.73], [1.67, 8.07, 2.13]], "Ni": [[8.12, 11.8, 8.8], [6.98, 6.05, 1.84], [1.84, 0.59, 6.7], [7.64, 8.22, 5.32], [2.48, 8.96, 9.33], [0.94, 2.42, 8.05], [5.14, 7.44, 0.11], [3.85, 5.17, 11.61], [6.98, 6.6, 10.23], [10.15, 3.43, 11.09], [9.4, 9.64, 1.67], [1.25, 11.17, 2.7], [10.56, 1.11, 12.02], [11.09, 6.57, 8.36], [8.8, 4.6, 2.57], [11.17, 3.87, 8.74]], "Ta": [[10.6, 4.52, 4.26], [3.74, 11.96, 2.87], [3.1, 7.92, 6.99], [9.86, 9.53, 5.26], [0.07, 11.21, 5.35], [1.22, 3.66, 3.38], [1.97, 1.13, 4.21], [10.98, 7.99, 0.3], [9.25, 5.61, 0.25], [4.2, 9.59, 10.93], [1.72, 4.14, 0.49]], "Zr": [[1.76, 6.6, 4.45], [6.26, 8.15, 3.23], [5.5, 4.12, 9.04], [12.03, 6.04, 1.92], [11.75, 9.27, 3.07], [9.43, 3.56, 6.77], [8.42, 2.45, 4.17], [2.63, 9.65, 4.52], [7.73, 8.05, 0.33], [6.89, 1.74, 7.33], [3.98, 5.2, 6.8], [3.99, 12.12, 0.09], [0.03, 8.86, 9.79], [3.62, 2.09, 7.92], [4.08, 5.93, 2.05], [8.5, 2.54, 0.71], [6.43, 0.92, 2.44], [9.42, 0.2, 6.12], [6.42, 7.12, 7.42], [1.28, 1.18, 1.15], [6.29, 4.76, 11.9], [6.87, 9.38, 9.85], [2.54, 11.71, 9.52], [4.92, 2.45, 4.93], [8.17, 10.76, 3.56], [7.08, 10.44, 6.8], [0.12, 8.43, 6.64], [11.97, 11.88, 8.14], [5.63, 0.12, 9.57], [2.23, 4.49, 9.42], [11.74, 5.52, 10.8], [3.64, 2.53, 11.02], [3.86, 2.67, 2.0], [9.37, 6.65, 6.44], [10.9, 0.55, 3.14], [6.54, 10.63, 0.73], [0.38, 2.25, 10.53], [4.28, 11.78, 6.26], [1.48, 10.19, 0.13], [9.39, 7.55, 9.99], [8.62, 4.76, 9.4], [11.18, 3.28, 1.44], [2.1, 7.23, 11.72], [11.77, 2.07, 5.68], [9.73, 1.51, 9.34], [9.26, 7.29, 2.98], [9.71, 9.71, 8.0], [0.27, 5.02, 6.75], [9.62, 10.5, 11.16], [3.93, 9.2, 1.67], [6.73, 5.34, 4.36], [4.41, 6.9, 9.6]]}}, "density": {"method": "The volume that VASP's r²SCAN gave after the learned potential's quench.", "known_error": "Against 31 measured amorphous metals it was 3% high on average, and its root-mean-square error in a change was 9%.", "g_per_cm3": 8.24}, "resistivity": {"method": "Calculated by the Kubo–Greenwood formula, in r²SCAN without spin, by our plane-wave PAW DFT code, at 500 eV on a shifted 3×3×3 mesh. The formula's delta function is broadened to a half-width of 0.1 eV at 1/e of its height. The conductivity is averaged over the axes. The structure is VASP's relaxed one, with no thermal motion, so the temperature enters only by the Fermi function. Spin–orbit coupling, localisation beyond the cell, and a real sample's impurities, voids and surfaces are left out.", "known_error": "It narrowly missed our bar on 93 measured amorphous metals with under 40% of Mn, Fe and Co. It was about 10% low on average, and the root-mean-square error of the logarithm was 26% (32% among films), against 53% for one constant. By a split made afterwards, the 71 that are based on transition metals give 21% against 28%, with 83% of clearly different pairs in the right order, where our bar is 85%. All ten that measure over 300 µΩ cm came out at 0.4 to 0.7 of that. Only one of the 93 held nitrogen, and none was a boride or phosphide of an early transition metal.", "at_300_k_microohm_cm": 159.0, "at_other_broadenings_microohm_cm": {"0.05 eV": 154.0, "0.2 eV": 158.0, "0.4 eV": 153.0}, "notes_on_the_results": {"cautions": ["Among the checked alloys that were calculated at 100 to 200 µΩ cm, one constant did as well as this method (22%), so a small difference from another such alloy may not be real."]}}, "density_of_states": {"method": "Our sums over the same levels, in r²SCAN without spin, by our plane-wave PAW DFT code, each broadened by exp(−x²/s²) with s = 0.15 eV, and counting both spins.", "known_error": "It wasn't checked against measurements. A measured Sommerfeld coefficient is larger than the bare one, by the electrons' coupling to vibrations and spins.", "at_the_fermi_level_per_ev_and_atom": 0.96}, "run_times": ["r²SCAN ground state and Kubo–Greenwood sums in our DFT code (98 atoms): 367 s on 16 vCPUs (AMD EPYC)."]}